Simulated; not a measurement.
{"formula": "Li2MgBr4", "space_group": "Cmmm", "property": "surface energy and band edges", "of": {"face": "(2 0 1)", "termination": "Li2MgBr4, with Li2MgBr4 at 2.74 Å beneath it as cut"}, "method": {"name": "r²SCAN on a slab, with HSE06 for the band edges that are marked so", "program": "our DFT code", "known_error": "In our tests on ten faces, ionisation energies were on average 0.4 eV off in HSE06 and 0.8 in r²SCAN, and up to 1.1 and 1.7 too low (MgO), and seven faces' affinities 0.3 and 0.4 eV off on average, and up to 0.9 and 1.2; the surface energy is untested."}, "notes": ["The cut breaks 6.6 Li–Br (2.74 Å) and 3.3 Mg–Br (2.68 Å) bonds per nm², for the two new faces together.", "The slab is bare and stoichiometric. A learned potential (PET-OMat) chose its cut and starting positions, from which r²SCAN relaxed it, with its middle held. A reconstruction may have been missed.", "The remaining notes are on the crystal's structure and ground state.", "The gap of a halide in r²SCAN is typically 25 to 35% too narrow, by our tests."], "caution": "The crystal's structure or ground state is in some doubt; see the notes after the results.", "structure": {"cell": {"a": 7.791, "b": 11.025, "c": 3.864}, "sites": [["Li", "4e", 0.25, 0.25, 0], ["Mg", "2c", 0.5, 0, 0.5], ["Br", "4g", 0.2615, 0, 0], ["Br", "4j", 0, 0.2579, 0.5]], "relaxed_in": "r²SCAN", "starting_structure": "a calculated one from the Materials Project", "slab": {"atoms": 42, "thickness_A": 16.5, "surface_cell": {"a": 7.78, "b": 7.78, "gamma": 90.3}}}, "values": {"surface_energy_J_per_m2": 0.17, "ionisation_energy_eV": 7.15, "electron_affinity_eV": 1.74, "ionisation_energy_hse06_eV": 7.6, "electron_affinity_hse06_eV": 1.79, "gap_at_face_eV": 5.41, "tensile_surface_stress_averaged_over_directions_N_per_m": 0.4, "outer_atoms_move_out_from_slab_middle_A": {"Br": {"least": 0.01, "greatest": 0.34}, "Mg": -0.24, "Li": -0.16}}, "ground_state": {"method": "r²SCAN", "program": "our DFT code", "energy_above_hull_meV_per_atom": 2, "magnetic_order": "none"}, "repeats": [{"of": "a slab", "report": ["VASP repeated this slab, with its atoms where our DFT code left them. Its figures, with our DFT code's in brackets, are: surface energy 0.17 J/m² (0.17 J/m²); surface stress 0.4 N/m (0.4 N/m); ionisation energy 7.14 eV (7.15 eV); electron affinity 1.75 eV (1.74 eV).", "Its runs were for 2 slabs together."]}], "notes_on_the_results": {"notes": ["The remaining notes are on the crystal's structure and ground state.", "Learned potentials relaxed some other structures of this formula and put them higher, and DFT didn't calculate them, so one may still be lower."]}, "run_times": {"this_property": ["The learned potential PET-OMat, first guess at the structure, which DFT may not use (7 atoms): 13 s on 4 vCPUs (Intel Xeon).", "The learned potential PET-OMat, screening and relaxations of candidate slabs, 3 runs (at most 128 atoms): from 48 s (1 face) to 6.6 min (13 faces) on 16 vCPUs, summing to 8.6 min.", "Our DFT code, r²SCAN relaxation in a fixed cell, 8 runs (cell with vacuum): from 15 s (28 atoms, 15 k-points, 4 steps) to 56 s (42 atoms, 10 k-points, 4 steps) on 16 vCPUs (Intel Xeon), summing to 3.7 min.", "Our DFT code, r²SCAN single point, 13 runs: from 6 s (7 atoms, 90 k-points) to 49 s (28 atoms, 18 k-points, cell with vacuum) on 4 vCPUs (Intel Xeon), summing to 6.1 min.", "Our DFT code, r²SCAN single point, 4 runs (cell with vacuum): from 20 s to 41 s (both of those: 42 atoms, 9 k-points) on 16 vCPUs (Intel Xeon), summing to 1.9 min.", "Our DFT code, r²SCAN single point with band energies, 4 runs (cell with vacuum): from 39 s (42 atoms, 9 k-points, bands at 16 k-points) to 98 s (56 atoms, 12 k-points, bands at 21 k-points) on 16 vCPUs (Intel Xeon), summing to 3.9 min.", "Our DFT code, r²SCAN single point with band energies, 2 runs (7 atoms, bands at 1 k-point): 5 s (45 k-points) and 5 s (54 k-points) on 4 vCPUs (Intel Xeon).", "Our DFT code, HSE06 single point with band energies (7 atoms, 45 k-points, bands at 1 k-point): 13 s on 16 vCPUs (Intel Xeon).", "Our DFT code, HSE06 single point, 4 runs (cell with vacuum): from 37 s (21 atoms, 8 k-points) to 75 s (42 atoms, 4 k-points) on 16 vCPUs (Intel Xeon), summing to 3.3 min.", "Together these used 6.2 vCPU-hours.", "These runs were for 4 cuts of its faces together."]}}